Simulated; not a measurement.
{"formula": "Mg5Te4Se", "space_group": "P3m1", "property": "Raman spectrum", "method": {"name": "harmonic modes at Γ, from force constants by displacements in r²SCAN+rVV10, and Born charges and Raman tensors by perturbation theory in r²SCAN, with Placzek's formula for a powder's areas at 532 nm and 300 K, off resonance", "program": "The DFT code, with our own scripts for the modes, their symmetries and their areas", "known_error": "In our tests on 40 insulators, half of 110 measured Raman lines were met within 1.4%, and nine in ten within 7%; the line of largest area was the one that is measured strongest in 8 of 10 crystals (whose spectra we took from memory), and no efficiency was set against a measured one."}, "notes": ["Strongest means of largest area. Widths aren't calculated, and a narrow line may stand taller.", "Only a few kinds of bond are examined in naming a mode's motion, so it may also stretch others.", "Polar modes are given at their transverse frequencies, with only the Raman area that is scattered within about 15 cm⁻¹ of those. Their longitudinal and oblique waves scatter at other frequencies, and are left out of the lines, the total and the shares.", "The values leave out spin–orbit coupling.", "The remaining notes are on the crystal's structure and ground state.", "The gap in r²SCAN+rVV10 is typically 20 to 30% too narrow, by our tests.", "With spin–orbit coupling a gap in r²SCAN+rVV10 is usually too narrow, so it needn't be nearer the real one than the gap without."], "caution": "Some of these results are doubtful; see the notes after them.", "values": {"lines_allowed_by_symmetry": 38, "strongest_line_cm-1": 238, "strongest_line_percent_of_area": 29, "strongest_line_efficiency_1e-9_per_cm_per_sr": 39, "total_efficiency_1e-9_per_cm_per_sr": 140, "lines": [{"frequency_cm-1": 15, "symmetry": "E", "area_percent_of_strongest": null, "kinetic_energy_and_motion": "Te 69%, Mg 17%"}, {"frequency_cm-1": 16, "symmetry": "E", "area_percent_of_strongest": null, "kinetic_energy_and_motion": "Te 78%, Mg 16%"}, {"frequency_cm-1": 28, "symmetry": "E", "area_percent_of_strongest": null, "kinetic_energy_and_motion": "Te 73%, Mg 17%"}, {"frequency_cm-1": 28, "symmetry": "E", "area_percent_of_strongest": null, "kinetic_energy_and_motion": "Te 80%, Mg 16%"}, {"frequency_cm-1": 35, "symmetry": "E", "area_percent_of_strongest": null, "kinetic_energy_and_motion": "Te 82%, Mg 16%"}, {"frequency_cm-1": 36, "symmetry": "E", "area_percent_of_strongest": null, "kinetic_energy_and_motion": "Te 83%, Mg 16%"}, {"frequency_cm-1": 37, "symmetry": "A1", "area_percent_of_strongest": null, "kinetic_energy_and_motion": "Te 78%, Mg 16%"}, {"frequency_cm-1": 38, "symmetry": "E", "area_percent_of_strongest": null, "kinetic_energy_and_motion": "Te 84%, Mg 16%"}, {"frequency_cm-1": 39, "symmetry": "A1", "area_percent_of_strongest": null, "kinetic_energy_and_motion": "Te 67%, Mg 17%, Se 16%"}, {"frequency_cm-1": 49, "symmetry": "E", "area_percent_of_strongest": null, "kinetic_energy_and_motion": "Se 56%, Te 23%, Mg 21%"}, {"frequency_cm-1": 51, "symmetry": "E", "area_percent_of_strongest": 13, "kinetic_energy_and_motion": "Se 48%, Te 32%, Mg 20%"}, {"frequency_cm-1": 71, "symmetry": "A1", "area_percent_of_strongest": "<1", "kinetic_energy_and_motion": "Te 84%"}, {"frequency_cm-1": 75, "symmetry": "A1", "area_percent_of_strongest": 10, "kinetic_energy_and_motion": "Te 72%"}, {"frequency_cm-1": 98, "symmetry": "A1", "area_percent_of_strongest": "<1", "kinetic_energy_and_motion": "Te 89%"}, {"frequency_cm-1": 106, "symmetry": "A1", "area_percent_of_strongest": "<1", "kinetic_energy_and_motion": "Te 73%, Se 18%"}, {"frequency_cm-1": 119, "symmetry": "A1", "area_percent_of_strongest": 1, "kinetic_energy_and_motion": "Te 94%"}, {"frequency_cm-1": 124, "symmetry": "A1", "area_percent_of_strongest": 11, "kinetic_energy_and_motion": "Te 51%, Se 41%"}, {"frequency_cm-1": 135, "symmetry": "A1", "area_percent_of_strongest": 54, "kinetic_energy_and_motion": "Se 50%, Te 44%"}, {"frequency_cm-1": 225, "symmetry": "E", "area_percent_of_strongest": 9, "kinetic_energy_and_motion": "Mg 76%, Se 23%; stretches Mg–Se"}, {"frequency_cm-1": 225, "symmetry": "E", "area_percent_of_strongest": "<1", "kinetic_energy_and_motion": "Mg 77%, Se 23%; stretches Mg–Se"}, {"frequency_cm-1": 238, "symmetry": "A1", "area_percent_of_strongest": 100, "kinetic_energy_and_motion": "Mg 85%"}, {"frequency_cm-1": 247, "symmetry": "E", "area_percent_of_strongest": 8, "kinetic_energy_and_motion": "Mg 84%, Te 16%"}, {"frequency_cm-1": 247, "symmetry": "E", "area_percent_of_strongest": "<1", "kinetic_energy_and_motion": "Mg 85%, Te 15%"}, {"frequency_cm-1": 248, "symmetry": "E", "area_percent_of_strongest": "<1", "kinetic_energy_and_motion": "Mg 85%, Te 15%"}, {"frequency_cm-1": 248, "symmetry": "E", "area_percent_of_strongest": "<1", "kinetic_energy_and_motion": "Mg 85%, Te 15%"}, {"frequency_cm-1": 249, "symmetry": "E", "area_percent_of_strongest": 4, "kinetic_energy_and_motion": "Mg 85%"}, {"frequency_cm-1": 249, "symmetry": "E", "area_percent_of_strongest": 2, "kinetic_energy_and_motion": "Mg 84%, Te 16%"}, {"frequency_cm-1": 250, "symmetry": "E", "area_percent_of_strongest": "<1", "kinetic_energy_and_motion": "Mg 84%, Te 16%"}, {"frequency_cm-1": 250, "symmetry": "E", "area_percent_of_strongest": 15, "kinetic_energy_and_motion": "Mg 84%, Te 16%"}, {"frequency_cm-1": 270, "symmetry": "A1", "area_percent_of_strongest": 37, "kinetic_energy_and_motion": "Mg 94%"}, {"frequency_cm-1": 274, "symmetry": "A1", "area_percent_of_strongest": 45, "kinetic_energy_and_motion": "Mg 91%"}, {"frequency_cm-1": 276, "symmetry": "A1", "area_percent_of_strongest": 9, "kinetic_energy_and_motion": "Mg 96%"}, {"frequency_cm-1": 279, "symmetry": "A1", "area_percent_of_strongest": 2, "kinetic_energy_and_motion": "Mg 94%"}, {"frequency_cm-1": 283, "symmetry": "A1", "area_percent_of_strongest": 8, "kinetic_energy_and_motion": "Mg 91%"}, {"frequency_cm-1": 288, "symmetry": "A1", "area_percent_of_strongest": 2, "kinetic_energy_and_motion": "Mg 88%"}, {"frequency_cm-1": 292, "symmetry": "A1", "area_percent_of_strongest": 4, "kinetic_energy_and_motion": "Mg 86%"}, {"frequency_cm-1": 312, "symmetry": "A1", "area_percent_of_strongest": 12, "kinetic_energy_and_motion": "Mg 83%; stretches Mg–Se"}, {"frequency_cm-1": 317, "symmetry": "A1", "area_percent_of_strongest": 2, "kinetic_energy_and_motion": "Mg 82%, Se 16%; stretches Mg–Se"}], "optical_modes_by_where_symmetry_allows_them": {"Raman and infrared": "19A1 + 19E"}, "mean_electronic_permittivity": 4.86}, "structure": {"cell": {"a": 4.49, "c": 36.491}, "sites": [["Mg", "1a", 0, 0, 0], ["Mg", "1a", 0, 0, 0.1911], ["Mg", "1a", 0, 0, 0.3821], ["Mg", "1a", 0, 0, 0.5881], ["Mg", "1a", 0, 0, 0.794], ["Mg", "1b", "1/3", "2/3", 0.0878], ["Mg", "1b", "1/3", "2/3", 0.2788], ["Mg", "1b", "1/3", "2/3", 0.4851], ["Mg", "1b", "1/3", "2/3", 0.691], ["Mg", "1b", "1/3", "2/3", 0.897], ["Te", "1a", 0, 0, 0.1145], ["Te", "1a", 0, 0, 0.3056], ["Te", "1a", 0, 0, 0.5115], ["Te", "1a", 0, 0, 0.7175], ["Te", "1a", 0, 0, 0.9234], ["Te", "1b", "1/3", "2/3", 0.4085], ["Te", "1b", "1/3", "2/3", 0.6145], ["Te", "1b", "1/3", "2/3", 0.8205], ["Se", "1b", "1/3", "2/3", 0.0175], ["Se", "1b", "1/3", "2/3", 0.2086]], "relaxed_in": "r²SCAN+rVV10", "starting_structure": "a calculated one from the Alexandria database"}, "ground_state": {"method": "r²SCAN+rVV10", "program": "dft", "energy_above_hull_meV_per_atom": 19, "magnetic_order": "none"}, "notes_on_the_results": {"notes": ["Its lines under 50 cm⁻¹ aren't counted among the strongest, in the shares or in the efficiencies. They lie close to the laser's own line, and their areas go nearly as the inverse square of an unsure frequency. As calculated, and in percent of the strongest line above 50 cm⁻¹, those areas are under 1 at 15, 3 at 16, 1 at 28, under 1 at 28, under 1 at 35, under 1 at 36, 40 at 37, 15 at 38, under 1 at 39 and under 1 at 49 cm⁻¹.", "In the vibration at 238 cm⁻¹, with the largest move of an atom taken as 0.1 Å, the first-order changes of length include −0.03 to +0.03 Å for Mg–Se (2.56 to 2.67 Å long) and −0.03 to +0.11 Å for Mg–Te (2.77 to 2.80 Å long, and changing most at 2.79).", "For the three strongest lines above 50 cm⁻¹, the sites with at least 15% of the kinetic energy are: Mg2 (22%) and Mg1 (19%) in the A1 line at 238 cm⁻¹; Se2 (28%), Te1 (22%) and Se1 (22%) in the A1 line at 135 cm⁻¹; Mg2 (51%) in the A1 line at 274 cm⁻¹. An element's sites are numbered in the structure's order.", "With a least direct gap of only 2.44 eV in r²SCAN+rVV10, the Raman strengths are rough, and in our test a gap of 1.2 eV gave ZnO the wrong strongest line. They grow fast as a gap narrows, so any error in the gap shows in them, and a laser of 2.33 eV that is near the real gap, or above it, gives other strengths, by resonance.", "The lowest frequency is too near zero to tell whether the crystal would distort, since for such a vibration a real one under 20 cm⁻¹ can't be told from an imaginary one.", "In its harmonic spectrum, by frozen waves, a mode at Γ or on the zone's boundary is too soft, beside the calculation's noise, to be sure of its frequency or that it's real."]}, "run_times": {"this_property": ["r²SCAN+rVV10 finite-difference Γ-point phonons with their ground state (20 atoms, 36 k-points): 5.7 min on 16 vCPUs (AMD EPYC).", "r²SCAN DFPT permittivity and Born charges with their ground state (20 atoms, 36 k-points, further k-points of its own for the field's response): 88 s on 16 vCPUs (AMD EPYC).", "r²SCAN DFPT Raman tensors and χ⁽²⁾ with their ground state (20 atoms, 25 k-points, 49-point k-mesh for the density and further k-points of its own for the field's response): 12 min on 16 vCPUs (AMD EPYC).", "Together these used 5.2 vCPU-hours."]}}